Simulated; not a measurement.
{"formula": "BaCO3", "space_group": "Pnma", "property": "point defect", "of": {"defect": "N on O's site", "site": ["O", "4c", 0.0892, 0.25, 0.6001]}, "method": {"name": "r²SCAN supercell at one k-point, searched from several starting structures in PBEsol, corrected for its size, and set against HSE06's band edges", "program": "VASP 6.6.1, with our DFT code for the band edges and the permittivity, and pydefect 0.10.1 for the correction", "known_error": "Twenty-four acceptors' levels were 0.26 eV from measured ones on average, and mostly too deep; formation energies were 0.5 eV off for Schottky and Frenkel pairs, nearly all in halides, and a like calculation of neutral oxygen vacancies was 0.8 eV off."}, "notes": ["The remaining notes are on the crystal's structure and ground state.", "The gap in r²SCAN is typically 20 to 30% too narrow, by our tests."], "caution": "Some of these results are doubtful; see the notes after them.", "structure": {"cell": {"a": 6.396, "b": 5.332, "c": 8.948}, "sites": [["Ba", "4c", 0.2458, 0.25, 0.0838], ["C", "4c", 0.0823, 0.25, 0.7441], ["O", "4c", 0.0892, 0.25, 0.6001], ["O", "8d", 0.0825, 0.0406, 0.8163]], "relaxed_in": "r²SCAN", "starting_structure": "a measured one from the Crystallography Open Database"}, "values": {"host_band_gap_eV": 6.27, "stable_charges": [0, -1], "further_charges_may_be_stable": true, "transition_levels": [{"charges": "0/-1", "above_valence_band_eV": 3.14, "below_conduction_band_eV": 3.13}], "formation_energy_with_fermi_level_at_valence_band_top_eV": {"0": 2.08, "-1": 5.22}, "formation_energy_with_fermi_level_in_mid_gap_eV": 2.08, "growth_for_these_energies": {"favours_the_defect": "most", "chemical_potentials_from_elements_at_0_K_eV": {"N": -1.03, "O": -3.37}, "in_equilibrium_with": ["elemental C", "N₂ gas at 1000 K and 1 bar", "solid BaO from the Materials Project"]}, "unpaired_electrons": {"0": 1, "-1": 0}, "capture_of_a_carrier": {"charge_before": -1, "captures": "hole", "zero_phonon_line_eV": 3.14, "relaxation_energy_eV": 1.2, "mean_phonon_energy_meV": 86, "huang_rhys_factor": null, "classical_barrier_to_nonradiative_capture_eV": 0.79, "emission_peak_if_radiative_eV": 1.95, "emission_width_at_300_K_eV": 0.78}}, "ground_state": {"method": "r²SCAN", "program": "our DFT code", "energy_above_hull_meV_per_atom": 0, "magnetic_order": "none"}, "notes_on_the_results": {"notes": ["Charges from +1 to −1 were calculated, in a supercell of 80 atoms whose images lie 11.0 Å apart. There, at one mean-value k-point, away from Γ, VASP relaxed ten defect structures with PBEsol, and then, with r²SCAN, the best at each charge that the defect held. A relaxation stops, often at its first step in the second functional, once it is predicted to gain under 4 meV more in the first or 8 meV in the second, and that gain is counted. One that runs out of steps may have up to 50 meV left. The size correction (after Kumagai and Oba) uses a static permittivity of 6.9 to 7.8 by axis. Of two sites it is on the one that is lowest at a charge of −1, by 0.00 eV in PBEsol. Its other charges were started only there, and on another site its levels may differ.", "Aligned by the mean electrostatic potential, HSE06's valence-band top lies 0.88 eV below r²SCAN's, and its conduction-band bottom 0.43 eV above r²SCAN's, whose gap is 4.96 eV with the supercell's settings. Unless it is said below, a deep level stays put while those edges move, so its depth changes by that edge's shift.", "At a charge of −1, it has 1 C at 1.29 Å, where O had 1 C at 1.29 Å. At a charge of 0, with one unpaired electron and 74% of the atoms' spin on one N, it has 1 C at 1.31 Å, where O had 1 C at 1.29 Å. At a charge of +1, it has 1 C at 1.30 Å, where O had 1 C at 1.29 Å.", "At a charge of −1 the defect can capture a hole from the valence-band top, which frees 3.14 eV. The atoms then move, by 3.6 amu^½ Å in mass-weighted distance, and give 1.20 eV to phonons, so the emission peaks at 1.95 eV. Of that relaxation, 0.44 eV is the correction for the cell's size, mostly for the ions' polarisation beyond it. The motion and its forces are only those within the cell. By the forces that set off that motion, the phonons' mean energy is 86 meV, and so the Huang–Rhys factor is 14. That makes the band 0.76 eV wide at half its height in the cold, and 0.78 eV at 300 K. The two states' parabolas cross 0.79 eV up, which is the classical barrier to capture without light. Any error in HSE06's gap passes into these energies. Stiff modes rule the phonons' mean energy, and far softer ones the atoms' motion, so that Huang–Rhys factor can't be trusted. The hole is taken from its band's edge, though by this method it first traps itself in this crystal, by 0.82 eV, which would lower the zero-phonon line by as much. In our tests in GaN, this method's emission peaks were 0.15 to 0.9 eV too low.", "At a charge of +1, but for the move of the valence-band top to HSE06's, holes are bound hardly more deeply than in the perfect crystal, if at all, and may lie on the host. So that charge isn't counted. Whether a charge more positive than 0 is stable isn't known, since that turns on an energy that this method can't give.", "These numbers aren't settled, and are only for information. With the Fermi level at the valence-band top, the formation energy came out at 1.76 eV at a charge of +1. Counted from the valence-band top, the runs put the level (+1/0) at 0.32 eV.", "N₂ and O₂ are taken as no richer than at 1000 K and 1 bar, and all else is at 0 K. With the Fermi level less than 1.05 eV below the conduction-band bottom its energy is below zero, so it would form until it had pushed the Fermi level back.", "Only the nearest neighbours are listed, so longer bonds may be left out. HSE06 often makes so wide a gap too narrow, by a few tenths of an eV or, in the widest, by over 2 eV, so levels may lie further from one edge or both than is given, and one just inside the true gap may be missed. The edges' error also passes into the formation energies of charged states, and of those with a shallow or localised carrier."]}, "run_times": {"this_property": ["Our DFT code, r²SCAN single point (20 atoms, 36 k-points): 11 s on 4 vCPUs (AMD EPYC).", "Our DFT code, HSE06 single point (20 atoms, 24 k-points): 39 s on 16 vCPUs (AMD EPYC).", "Our DFT code, r²SCAN single point with band energies (20 atoms, 90 k-points, bands at 4 k-points): 13 s on 4 vCPUs (AMD EPYC).", "Our DFT code, r²SCAN DFPT Γ-point phonons, permittivity and Born charges with their ground state (20 atoms, 36 k-points, further k-points of its own for the field's response): 31 s on 16 vCPUs (AMD EPYC).", "pydefect, finite-size charge corrections, 10 runs: 2 to 3 s each on 4 vCPUs (Intel Xeon), summing to 21 s.", "Its runs, timed or not, include those on the perfect crystal, and any on an element, but not those behind its hull of competing phases."]}}